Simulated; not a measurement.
{"series": "A free film of a compound in the phase rutile (P4₂/mnm) with (110) faces, 3 layers of cations thick, at its crystal's own lattice, bare", "what_changes": "the compound", "about": "These values are gathered from the members' own records, and the series may have further members that aren't given here. A pair of members is compared in the methods that have both. The methods disagree on it if two put it in opposite orders, each by more than any stated margin, and it's otherwise too close to tell if one is within that margin. Signs are counted likewise. A percentage is null where the mean size is within the margin. Agreement between methods doesn't show that they're right.", "quantities": [{"quantity": "the mean surface energy of its two faces, in J/m²", "methods_and_checks": ["Single points, in VASP unless another code is named, on r²SCAN+rVV10 structures that the learned potential PET-MAD searched, at 0 K with static nuclei. One-shot HSE06 is HSE06's energy and levels on r²SCAN+rVV10's orbitals, without self-consistency. r²SCAN+rVV10's bare surface energies, as means over Wulff shapes, against 17 measured on oxides, nearly all by calorimetry on powders: 28% off on average (our mark is 25%), and 7 are too large in size; the changes between them are 79% off (mark 50%), and 37 of 49 go the right way. This missed our marks. The measurements disagree too: monoclinic ZrO2 has 3.45 J/m² by its heat of solution (Radha et al., 2009), and 1.93 by that of adsorbing water (Drazin and Castro, 2015). r²SCAN+rVV10's shifts of the outer atoms, against 18 from diffraction on TiO2, Al2O3, MgO and ZnO: 64% off on average (our mark is 40%), and 12 are too large in size; 16 of 18 have the right sign. This missed our marks. A search with twice the effort, from another seed, found a lower form, by over 0.02 J/m², in 0 of 40 bare films that keep their phase. The largest gain was 0.00 J/m², or 0% of their mean surface energy. The records give the forms so found, but a film with no such start may have missed as much."], "members": [{"member": "TiO2", "r²SCAN+rVV10": 1.17, "r²SCAN": 0.95, "PBEsol": 0.847, "LDA": 1.05, "one-shot HSE06": 0.828, "HSE06": 0.836}, {"member": "SnO2", "r²SCAN+rVV10": 1.59, "r²SCAN": 1.381, "PBEsol": 1.209, "LDA": 1.409, "one-shot HSE06": 1.295}, {"member": "GeO2", "r²SCAN+rVV10": 1.533, "r²SCAN": 1.273, "PBEsol": 1.112, "LDA": 1.374, "one-shot HSE06": 1.149, "HSE06": 1.141}], "agreement": {"margin": 0.02, "all methods": {"on_each_member's_sign": {"agree": 3, "disagree": 0}, "on_each_pair's_order": {"agree": 3, "disagree": 0}}, "r²SCAN against r²SCAN+rVV10": {"on_each_member's_sign": {"agree": 3, "disagree": 0}, "on_each_pair's_order": {"agree": 3, "disagree": 0}, "mean_difference": -0.23, "mean_absolute_difference_as_percent_of_the_mean_size": 16.0, "mean_absolute_difference_in_changes_between_members_as_percent_of_their_mean_size": 12.1}, "PBEsol against r²SCAN+rVV10": {"on_each_member's_sign": {"agree": 3, "disagree": 0}, "on_each_pair's_order": {"agree": 3, "disagree": 0}, "mean_difference": -0.375, "mean_absolute_difference_as_percent_of_the_mean_size": 26.2, "mean_absolute_difference_in_changes_between_members_as_percent_of_their_mean_size": 23.3}, "LDA against r²SCAN+rVV10": {"on_each_member's_sign": {"agree": 3, "disagree": 0}, "on_each_pair's_order": {"agree": 3, "disagree": 0}, "mean_difference": -0.153, "mean_absolute_difference_as_percent_of_the_mean_size": 10.7, "mean_absolute_difference_in_changes_between_members_as_percent_of_their_mean_size": 14.5}, "one-shot HSE06 against r²SCAN+rVV10": {"on_each_member's_sign": {"agree": 3, "disagree": 0}, "on_each_pair's_order": {"agree": 3, "disagree": 0}, "mean_difference": -0.34, "mean_absolute_difference_as_percent_of_the_mean_size": 23.8, "mean_absolute_difference_in_changes_between_members_as_percent_of_their_mean_size": 21.2}, "HSE06 against r²SCAN+rVV10": {"on_each_member's_sign": {"agree": 2, "disagree": 0}, "on_each_pair's_order": {"agree": 1, "disagree": 0}, "mean_difference": -0.363, "mean_absolute_difference_as_percent_of_the_mean_size": 26.9, "mean_absolute_difference_in_changes_between_members_as_percent_of_their_mean_size": 16.0}}}, {"quantity": "the film's energy over the compound's usual crystal, in meV per cation", "methods_and_checks": ["Single points, in VASP unless another code is named, on r²SCAN+rVV10 structures that the learned potential PET-MAD searched, at 0 K with static nuclei. One-shot HSE06 is HSE06's energy and levels on r²SCAN+rVV10's orbitals, without self-consistency. r²SCAN+rVV10's bare surface energies, as means over Wulff shapes, against 17 measured on oxides, nearly all by calorimetry on powders: 28% off on average (our mark is 25%), and 7 are too large in size; the changes between them are 79% off (mark 50%), and 37 of 49 go the right way. This missed our marks. The measurements disagree too: monoclinic ZrO2 has 3.45 J/m² by its heat of solution (Radha et al., 2009), and 1.93 by that of adsorbing water (Drazin and Castro, 2015). r²SCAN+rVV10's shifts of the outer atoms, against 18 from diffraction on TiO2, Al2O3, MgO and ZnO: 64% off on average (our mark is 40%), and 12 are too large in size; 16 of 18 have the right sign. This missed our marks. A search with twice the effort, from another seed, found a lower form, by over 0.02 J/m², in 0 of 40 bare films that keep their phase. The largest gain was 0.00 J/m², or 0% of their mean surface energy. The records give the forms so found, but a film with no such start may have missed as much."], "members": [{"member": "TiO2", "r²SCAN+rVV10": 465.8, "r²SCAN": 378.2, "PBEsol": 337.0, "LDA": 417.8, "one-shot HSE06": 329.4, "HSE06": 332.8}, {"member": "SnO2", "r²SCAN+rVV10": 710.8, "r²SCAN": 617.5, "PBEsol": 540.7, "LDA": 630.1, "one-shot HSE06": 579.1}, {"member": "GeO2", "r²SCAN+rVV10": 570.9, "r²SCAN": 474.1, "PBEsol": 414.4, "LDA": 511.7, "one-shot HSE06": 427.9, "HSE06": 425.2}], "agreement": {"margin": 3.0, "all methods": {"on_each_member's_sign": {"agree": 3, "disagree": 0}, "on_each_pair's_order": {"agree": 3, "disagree": 0}}, "r²SCAN against r²SCAN+rVV10": {"on_each_member's_sign": {"agree": 3, "disagree": 0}, "on_each_pair's_order": {"agree": 3, "disagree": 0}, "mean_difference": -92.6, "mean_absolute_difference_as_percent_of_the_mean_size": 15.9, "mean_absolute_difference_in_changes_between_members_as_percent_of_their_mean_size": 3.8}, "PBEsol against r²SCAN+rVV10": {"on_each_member's_sign": {"agree": 3, "disagree": 0}, "on_each_pair's_order": {"agree": 3, "disagree": 0}, "mean_difference": -152.0, "mean_absolute_difference_as_percent_of_the_mean_size": 26.1, "mean_absolute_difference_in_changes_between_members_as_percent_of_their_mean_size": 16.9}, "LDA against r²SCAN+rVV10": {"on_each_member's_sign": {"agree": 3, "disagree": 0}, "on_each_pair's_order": {"agree": 3, "disagree": 0}, "mean_difference": -62.6, "mean_absolute_difference_as_percent_of_the_mean_size": 10.8, "mean_absolute_difference_in_changes_between_members_as_percent_of_their_mean_size": 13.3}, "one-shot HSE06 against r²SCAN+rVV10": {"on_each_member's_sign": {"agree": 3, "disagree": 0}, "on_each_pair's_order": {"agree": 3, "disagree": 0}, "mean_difference": -137.0, "mean_absolute_difference_as_percent_of_the_mean_size": 23.5, "mean_absolute_difference_in_changes_between_members_as_percent_of_their_mean_size": 4.6}, "HSE06 against r²SCAN+rVV10": {"on_each_member's_sign": {"agree": 2, "disagree": 0}, "on_each_pair's_order": {"agree": 1, "disagree": 0}, "mean_difference": -139.0, "mean_absolute_difference_as_percent_of_the_mean_size": 26.9, "mean_absolute_difference_in_changes_between_members_as_percent_of_their_mean_size": 12.1}}}, {"quantity": "the film's gap, in eV", "methods_and_checks": ["Single points, in VASP unless another code is named, on r²SCAN+rVV10 structures that the learned potential PET-MAD searched, at 0 K with static nuclei. One-shot HSE06 is HSE06's energy and levels on r²SCAN+rVV10's orbitals, without self-consistency. The crystals' ionisation energies in HSE06, one-shot or self-consistent, against 9 from photoemission on oxides and GaN: 7% off on average (our mark is 10%), and 3 are too large in size; the changes between them are 71% off (mark 50%), and 24 of 27 go the right way. This missed our marks. A search with twice the effort, from another seed, found a lower form, by over 0.02 J/m², in 0 of 40 bare films that keep their phase. The largest gain was 0.00 J/m², or 0% of their mean surface energy. The records give the forms so found, but a film with no such start may have missed as much. One-shot gaps are wider than self-consistent ones by 10% in TiO2, 32% in CeO2, and within 5% of them in our other compounds that had both."], "members": [{"member": "TiO2", "r²SCAN+rVV10": 1.83, "one-shot HSE06": 3.44, "HSE06": 3.0}, {"member": "SnO2", "r²SCAN+rVV10": 1.3, "one-shot HSE06": 2.29}, {"member": "GeO2", "r²SCAN+rVV10": 1.99, "one-shot HSE06": 3.16, "HSE06": 3.16}], "agreement": {"margin": 0.05, "all methods": {"on_each_member's_sign": {"agree": 3, "disagree": 0}, "on_each_pair's_order": {"agree": 2, "disagree": 1}}, "one-shot HSE06 against r²SCAN+rVV10": {"on_each_member's_sign": {"agree": 3, "disagree": 0}, "on_each_pair's_order": {"agree": 2, "disagree": 1}, "mean_difference": 1.26, "mean_absolute_difference_as_percent_of_the_mean_size": 73.6, "mean_absolute_difference_in_changes_between_members_as_percent_of_their_mean_size": 89.9}, "HSE06 against r²SCAN+rVV10": {"on_each_member's_sign": {"agree": 2, "disagree": 0}, "on_each_pair's_order": {"agree": 1, "disagree": 0}, "mean_difference": 1.17, "mean_absolute_difference_as_percent_of_the_mean_size": 61.3, "mean_absolute_difference_in_changes_between_members_as_percent_of_their_mean_size": 0.0}}}, {"quantity": "the crystal's ionisation energy through the film's faces, as their mean, in eV", "methods_and_checks": ["Single points, in VASP unless another code is named, on r²SCAN+rVV10 structures that the learned potential PET-MAD searched, at 0 K with static nuclei. One-shot HSE06 is HSE06's energy and levels on r²SCAN+rVV10's orbitals, without self-consistency. The crystals' ionisation energies in HSE06, one-shot or self-consistent, against 9 from photoemission on oxides and GaN: 7% off on average (our mark is 10%), and 3 are too large in size; the changes between them are 71% off (mark 50%), and 24 of 27 go the right way. This missed our marks. A search with twice the effort, from another seed, found a lower form, by over 0.02 J/m², in 0 of 40 bare films that keep their phase. The largest gain was 0.00 J/m², or 0% of their mean surface energy. The records give the forms so found, but a film with no such start may have missed as much. One-shot gaps are wider than self-consistent ones by 10% in TiO2, 32% in CeO2, and within 5% of them in our other compounds that had both."], "members": [{"member": "TiO2", "r²SCAN+rVV10": 7.66, "one-shot HSE06": 8.34, "HSE06": 8.41}, {"member": "SnO2", "r²SCAN+rVV10": 8.19, "one-shot HSE06": 9.06}, {"member": "GeO2", "r²SCAN+rVV10": 8.49, "one-shot HSE06": 9.39, "HSE06": 9.42}], "agreement": {"margin": 0.05, "all methods": {"on_each_member's_sign": {"agree": 3, "disagree": 0}, "on_each_pair's_order": {"agree": 3, "disagree": 0}}, "one-shot HSE06 against r²SCAN+rVV10": {"on_each_member's_sign": {"agree": 3, "disagree": 0}, "on_each_pair's_order": {"agree": 3, "disagree": 0}, "mean_difference": 0.817, "mean_absolute_difference_as_percent_of_the_mean_size": 10.1, "mean_absolute_difference_in_changes_between_members_as_percent_of_their_mean_size": 26.5}, "HSE06 against r²SCAN+rVV10": {"on_each_member's_sign": {"agree": 2, "disagree": 0}, "on_each_pair's_order": {"agree": 1, "disagree": 0}, "mean_difference": 0.84, "mean_absolute_difference_as_percent_of_the_mean_size": 10.4, "mean_absolute_difference_in_changes_between_members_as_percent_of_their_mean_size": 21.7}}}, {"quantity": "the mean surface stress, in N/m", "methods_and_checks": ["Single points, in VASP unless another code is named, on r²SCAN+rVV10 structures that the learned potential PET-MAD searched, at 0 K with static nuclei. One-shot HSE06 is HSE06's energy and levels on r²SCAN+rVV10's orbitals, without self-consistency. It hasn't been checked against measurements. A search with twice the effort, from another seed, found a lower form, by over 0.02 J/m², in 0 of 40 bare films that keep their phase. The largest gain was 0.00 J/m², or 0% of their mean surface energy. The records give the forms so found, but a film with no such start may have missed as much."], "members": [{"member": "TiO2", "r²SCAN+rVV10": 0.2}, {"member": "SnO2", "r²SCAN+rVV10": 0.56}, {"member": "GeO2", "r²SCAN+rVV10": 0.81}]}]}